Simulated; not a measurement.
{"formula": "MgZn4Sn", "space_group": "F-43m", "property": "Bader charges", "method": {"name": "r²SCAN, with Bader's analysis of the density", "program": "our DFT code", "known_error": "In our tests on over 100 crystals, our DFT code's and VASP's mean charges of an element differed by 0.01 e in the median, and by about 0.3 e at most, in perchlorates, where our DFT code's match a calculation with all the electrons."}, "notes": ["A Bader charge is not an oxidation state: in a salt it's usually smaller, and in an alloy it also counts how the atoms share the space.", "Our own script averages the atoms' charges, and gives any maximum of the density on a bond between two like atoms of a non-metal or metalloid to those atoms.", "Electrons between the atoms, as in an electride, count as an atom's unless the density has a maximum there.", "The values leave out spin–orbit coupling.", "The remaining notes are on the crystal's structure and ground state.", "r²SCAN puts grey tin, the reference for Sn, about 0.1 eV per atom too far below white tin, the metal (against the real difference in Mehl et al., arXiv:2010.07168). So a metal's formation energy can be about 0.1 eV too high for each Sn atom, as our fit to measured intermetallics also finds, with a wide scatter. That changes its energy above the hull only where elemental Sn is a competing phase."], "values": {"mean_charges_e": {"Mg": 1.55, "Zn": -0.31, "Sn": -0.3}, "mean_basin_volumes_Å3": {"Mg": 6.9, "Zn": 17.7, "Sn": 26.4}}, "structure": {"cell": {"a": 7.471}, "sites": [["Mg", "4a", 0, 0, 0], ["Zn", "16e", 0.6258, 0.6258, 0.6258], ["Sn", "4c", 0.25, 0.25, 0.25]], "relaxed_in": "r²SCAN", "starting_structure": "a calculated one from the Alexandria database"}, "ground_state": {"method": "r²SCAN", "program": "our DFT code", "energy_above_hull_meV_per_atom": 126, "magnetic_order": "none"}, "run_times": {"this_property": ["Our DFT code, r²SCAN single point with Bader charges (6 atoms, 1,024 k-points): 11 s on 4 vCPUs (AMD EPYC)."]}}